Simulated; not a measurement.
{"formula": "Ti10Ge3Sb3", "space_group": "P-62m", "property": "relaxed structure and formation energy", "method": {"name": "r²SCAN", "program": "dft", "known_error": "On alloys and other crystals with few anions or none in our tests, it missed measured formation enthalpies by 0.05 eV per atom and volumes by 1.5% on average. Its competing phases and elements may have used any of our builds. Put on one zero, their energies agreed within 0.13 meV per atom in nine of ten, but about one magnetic run in fifty ended in another state."}, "notes": ["A learned potential took the relaxation's first steps, and DFT finished it. No distortion of lower symmetry was looked for, except any that an order of spins or orbitals brings, so the crystal may be unstable against one.", "The values with spin–orbit coupling rest on a further run, with no atom moved and the spins started along c. All the others leave it out.", "The hull is built from a list of measured and predicted phases of these elements, in the same method. Most of those were relaxed by a learned potential and then loosely by DFT, which in a few left the potential's cell as it was.", "In our tests the cohesive energies of 22 transition metals missed by 0.4 eV per atom on average, and a compound carries its elements' errors in proportion.", "The states at the Fermi level are averaged over about 0.1 eV.", "A label such as Ti1 counts that element's sites, in the structure's order.", "The formation energy is relative to ω-Ti (lower in r²SCAN than its usual form), diamond Ge and rhombohedral Sb.", "Our list of phases has no other structure of this formula, so none was compared."], "caution": "Some of these results are doubtful; see the notes after them.", "structure": {"cell": {"a": 7.784, "c": 5.31}, "sites": [["Ti", "3f", 0.2582, 0, 0], ["Ti", "3g", 0.7672, 0, 0.5], ["Ti", "4h", "1/3", "2/3", 0.2384], ["Ge", "3f", 0.6189, 0, 0], ["Sb", "3g", 0.3995, 0, 0.5]], "relaxed_in": "r²SCAN", "before_relaxation": {"source": "a calculated one from the Alexandria database", "space_group": "P-62m", "cell": {"a": 7.814, "c": 5.329}, "sites": [["Ti", "3f", 0.2573, 0, 0], ["Ti", "3g", 0.7646, 0, 0.5], ["Ti", "4h", "1/3", "2/3", 0.2387], ["Ge", "3f", 0.6184, 0, 0], ["Sb", "3g", 0.3985, 0, 0.5]]}}, "values": {"formation_energy_eV_per_atom": -0.621, "energy_above_hull_meV_per_atom": 59, "cohesive_energy_eV_per_atom": 4.75, "band_gap_eV": 0.0, "states_at_fermi_level_per_eV_per_atom": 0.7, "unenhanced_sommerfeld_coefficient_mJ_per_K2_per_mol_of_atoms": 1.64, "density_g_per_cm3": 6.33, "volume_Å3_per_atom": 17.42, "magnetic_order": "ferromagnetic", "kind_of_order_is_decided_in_this_method": false, "net_moment_μB_per_formula_unit": 1.78, "formation_energy_with_spin_orbit_eV_per_atom": -0.621, "band_gap_with_spin_orbit_eV": 0.0, "states_at_fermi_level_with_spin_orbit_per_eV_per_atom": 0.69, "dimensions_of_bonding": 3, "is_polar": false, "nearest_neighbours_Å": {"Ti–Ti": 2.53, "Ti–Ge": 2.62, "Ti–Sb": 2.71}, "neighbours": {"Ti1": "3 Ge (2 at 2.62 and 1 at 2.81 Å), 2 Sb at 2.87 Å and 10 Ti (4 at 3.19, 4 at 3.28 and 2 at 3.48 Å)", "Ti2": "3 Sb (2 at 2.71 and 1 at 2.86 Å), 2 Ge at 2.90 Å and 10 Ti (2 at 3.14, 4 at 3.28 and 4 at 3.36 Å)", "Ti3": "8 Ti (2 at 2.53 to 2.78 and 6 at 3.19 to 3.36 Å), 3 Ge at 2.74 Å and 3 Sb at 2.76 Å", "Ge": "9 Ti at 2.62 to 2.90 Å and 2 Sb at 3.16 Å", "Sb": "9 Ti at 2.71 to 2.87 Å and 2 Ge at 3.16 Å"}, "lowest_mixture_of_other_formulas": [{"formula": "Ti5GeSb2", "space_group": "I4/mcm", "share_of_atoms": 0.75, "formation_energy_eV_per_atom": -0.657, "structure_is_from": "OQMD"}, {"formula": "Ti5Ge3", "space_group": "P6_3/mcm", "share_of_atoms": 0.25, "formation_energy_eV_per_atom": -0.75, "structure_is_from": "the Materials Project"}], "energy_above_that_mixture_meV_per_atom": 59}, "notes_on_the_results": {"notes": ["The magnetic order is undecided, since the lowest states are too close to rank with confidence. DFT often gives a metal weak moments that the real one lacks, so this one's may not be real."]}, "run_times": {"relaxation_and_ground_state": ["The learned potential PET-MAD, first guess at the structure, which DFT may not use (16 atoms): 11 s on 4 vCPUs (AMD EPYC).", "r²SCAN single point, 5 runs (16 atoms): from 20 s (175 k-points, light settings) to 49 s (200 k-points, spin-polarised, light settings) on 4 vCPUs, summing to 2.9 min.", "r²SCAN single point, 14 runs (spin-polarised): from 14 s (16 atoms, 252 k-points, light settings) to 2.6 min (32 atoms, 126 k-points, light settings) on 16 vCPUs, summing to 12 min.", "r²SCAN relaxation, 2 runs (spin-polarised): 72 s (16 atoms, 175 k-points, 9 steps) and 3.1 min (32 atoms, 245 k-points, 6 steps) on 16 vCPUs (AMD EPYC).", "r²SCAN single point with band energies (16 atoms, 490 k-points, bands at 104 k-points, spin-polarised): 64 s on 16 vCPUs (AMD EPYC).", "r²SCAN single point with density of states (16 atoms, 96 k-points, 768-point k-mesh for the density of states, spin-polarised): 26 s on 16 vCPUs (AMD EPYC).", "r²SCAN+SOC single point with density of states (16 atoms, 96 k-points, 768-point k-mesh for the density of states): 80 s on 16 vCPUs (AMD EPYC).", "Together these used 5.2 vCPU-hours."]}}